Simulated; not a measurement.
{"formula": "CaPdP", "space_group": "P-6m2", "property": "electric field gradients and quadrupole couplings", "method": {"name": "r²SCAN", "program": "dft", "known_error": "In our tests on 74 crystals, 83 quadrupole couplings of various elements lay typically 10% from the measured ones, and within 25% four times in five, though small ones can be far off."}, "notes": ["The gradients are for atoms at rest. Vzz is the tensor's principal value of largest size. A coupling is the size of eQVzz/h, for the isotope's tabulated quadrupole moment Q (Stone, IAEA, INDC(NDS)-0833, 2021). A site's number counts its element's sites in the structure's order."], "caution": "Some of these results are doubtful; see the notes after them.", "structure": {"cell": {"a": 4.07, "c": 12.448}, "sites": [["Ca", "1a", 0, 0, 0], ["Ca", "2g", 0, 0, 0.3337], ["Pd", "1d", "1/3", "2/3", 0.5], ["Pd", "2i", "2/3", "1/3", 0.1662], ["P", "1f", "2/3", "1/3", 0.5], ["P", "2h", "1/3", "2/3", 0.1663]], "relaxed_in": "r²SCAN", "starting_structure": "a calculated one from the Alexandria database"}, "values": {"sites": {"Ca1": {"Vzz_1e21_V_per_m2": -0.79, "asymmetry": 0.0, "Vzz_axis": "along c", "isotope": "43Ca", "quadrupole_coupling_size_MHz": 0.776, "highest_NQR_line_MHz": 0.166}, "Ca2": {"Vzz_1e21_V_per_m2": -0.73, "asymmetry": 0.0, "Vzz_axis": "along c", "isotope": "43Ca", "quadrupole_coupling_size_MHz": 0.725, "highest_NQR_line_MHz": 0.155}, "Pd1": {"Vzz_1e21_V_per_m2": null}, "Pd2": {"Vzz_1e21_V_per_m2": null}, "P1": {"Vzz_1e21_V_per_m2": -3.62, "asymmetry": 0.0}, "P2": {"Vzz_1e21_V_per_m2": -2.76, "asymmetry": 0.0}}}, "ground_state": {"method": "r²SCAN", "program": "dft", "energy_above_hull_meV_per_atom": 11, "magnetic_order": "none"}, "notes_on_the_results": {"notes": ["In 10²¹ V/m², Vzz comes out as +7.11 (asymmetry 0.00) at Pd1 and +8.53 (asymmetry 0.00) at Pd2. That isn't given as a value, since it's what is left of large parts that cancel, on which our codes have disagreed.", "At P1 and P2, a coarser mesh of k-points may change the gradient by up to a quarter, or by 0.04 × 10²¹ V/m² where it is small.", "The remaining notes are on the crystal's structure and ground state.", "The crystal lies 11 meV per atom above another structure of this formula, one built by analogy with a form of CaPtP, in space group Pmc2_1."]}, "run_times": {"this_property": ["r²SCAN single point with electric field gradients (9 atoms, 2,800 k-points): 18 s on 16 vCPUs (Intel Xeon).", "r²SCAN single point with electric field gradients (9 atoms, 1,280 k-points): 40 s on 4 vCPUs (Intel Xeon).", "Together these used 7.5 vCPU-minutes."]}}